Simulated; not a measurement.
{"formula": "Sr6NiZn", "space_group": "Amm2", "property": "plasma frequency and Fermi velocity", "method": {"name": "r²SCAN", "program": "The DFT code and BoltzTraP2 26.3.1", "known_error": "In our tests on 28 metals, its plasma frequencies missed the measured ones by 13% in the median and were mostly too high, most of all in the magnets Fe and FeSn, at 1.7 and 2.6 times the measured."}, "notes": ["BoltzTraP2 interpolated the bands from 680 irreducible k-points. The sums over the Fermi surface are at 300 K, without spin–orbit coupling. The plasma frequency is Drude's, unscreened. All electrons are taken to have one mean free path λ, which isn't calculated. Correlations that make electrons heavier are left out.", "These are the figures of the magnetic order that is given, and can change much with that order."], "caution": "The crystal's structure or ground state is in some doubt; see the notes after the results.", "structure": {"cell": {"a": 4.259, "b": 11.62, "c": 14.557}, "sites": [["Sr", "2a", 0, 0, 0], ["Sr", "2b", 0.5, 0, 0.2443], ["Sr", "4d", 0, 0.1835, 0.7498], ["Sr", "4e", 0.5, 0.1718, 0.5023], ["Ni", "2a", 0, 0, 0.6017], ["Zn", "2b", 0.5, 0, 0.6724]], "relaxed_in": "r²SCAN", "starting_structure": "a calculated one from the Alexandria database"}, "values": {"plasma_frequency_eV": 2.2, "rms_fermi_velocity_1e5_m_per_s": 3.35, "resistivity_times_mean_free_path_1e-16_ohm_m2": 36.1, "lowest_plasma_frequency_eV": 2.17, "highest_plasma_frequency_eV": 2.25, "resistivity_times_mean_free_path_along_best_axis_1e-16_ohm_m2": 34.0, "resistivity_times_mean_free_path_along_worst_axis_1e-16_ohm_m2": 37.9, "spin_polarisation_of_current_percent": 3}, "ground_state": {"method": "r²SCAN", "program": "dft", "energy_above_hull_meV_per_atom": null, "magnetic_order": "ferromagnetic", "kind_of_order_is_decided_in_this_method": false}, "notes_on_the_results": {"notes": ["The plasma frequency is 2.25 eV along c, 2.17 along b and 2.17 along a, with a root mean square of 2.20.", "The resistivity times λ is 34.0 × 10⁻¹⁶ Ω m² along c, 36.7 along b and 37.9 along a, with a harmonic mean of 36.1.", "The mean plasma frequency is 1.58 eV for the majority spin and 1.53 eV for the minority spin, which add in squares. In these sums the two spins have 0.39 and 0.35 states per eV and atom, with root-mean-square velocities of 3.31 and 3.39 × 10⁵ m/s. With one relaxation time, the current's spin polarisation is 3%, in favour of the majority spin.", "The remaining notes are on the crystal's structure and ground state.", "The magnetic order is undecided, since no order with opposed spins was tried. DFT often gives a metal weak moments that the real one lacks, so this one's may not be real."]}, "run_times": {"this_property": ["r²SCAN single point with band energies, 7 runs (8 atoms, 288 k-points, spin-polarised): from 94 s (bands at 46 k-points) to 2.7 min (bands at 680 k-points) on 16 vCPUs (AMD EPYC), summing to 15 min.", "BoltzTraP2, band interpolation and Boltzmann transport, 4 runs (8 atoms): from 3 s (11 bands, 46 irreducible k-points) to 5 s (12 bands, 680 irreducible k-points) on 4 vCPUs (AMD EPYC), summing to 15 s.", "Together these used 4.1 vCPU-hours."]}}